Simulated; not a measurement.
{"formula": "LiLa2Ni4Si3", "space_group": "P-4m2", "property": "optical response and colour of a metal", "method": {"name": "r²SCAN", "program": "dft", "known_error": "In our tests on 21 metals, its reflectance near 633 nm missed the measured one by 4 percentage points in the median, but by 19 to 28 in copper, TiN and AuAl₂, and in an earlier test by 38 in VN."}, "notes": ["The spectrum is that of independent particles, without local fields or spin–orbit coupling. The free electrons' damping isn't calculated, but taken as 0.1 eV. The transitions between bands are smeared by 0.1 eV, and their lifetimes, which would smooth peaks and dips, are left out.", "A reflectance is a flat surface's at normal incidence, and the colour is that of its mirror reflection in daylight. They and ε are means over polarisations. The film is free-standing and has that mean ε, and the sunlight is AM1.5G. The sphere is far smaller than the wavelength, and a value for a range is a mean over photon energy.", "r²SCAN misplaces the f levels of La, so the transitions from or to them are unreliable.", "The lowest plasmon is taken as the first energy at which ε₁ rises through zero with an ε₂ under 2, or under 5 if that zero is sharp. The strongest peak of energy loss can lie far higher. Over 8 eV ε₁ often grazes zero, so the plasmon can be many eV wide, and another zero could have counted. Its energy hasn't been tested against measurement."], "values": {"unscreened_plasma_energy_of_free_electrons_eV": 3.55, "least_unscreened_plasma_energy_over_polarisations_eV": 2.52, "polarisation_of_plasmon_and_onset": "across c", "lowest_plasmon_eV": 14.65, "interband_onset_eV": null, "reflectance_percent": {"450 nm": 44, "550 nm": 47, "633 nm": 55, "650 nm": 54}, "permittivity_at_633_nm": {"ε1": -2.9, "ε2": 17}, "interband_ε2": {"0.5 eV": 76, "0.75 eV": 44, "1 eV": 25, "1.25 eV": 20, "1.5 eV": 17, "2 eV": 16, "3 eV": 10, "5 eV": 9.4}, "plasmonic_quality_−ε1/ε2_at_633_nm": 0.17, "colour_CIELAB": {"L*": 76, "a*": 5, "b*": 6, "C*": 8}, "sunlight_absorbed_by_an_opaque_piece_percent": 44, "daylight_through_a_10_nm_film_percent": 34, "width_of_hyperbolic_range_eV": 0.0, "absorption_of_a_small_sphere_in_water_um2_per_um3": {"400 to 700 nm": 20, "700 to 1350 nm": 7.0}, "mean_interband_ε2_from_800_to_2500_nm": 33}, "structure": {"cell": {"a": 4.099, "c": 9.611}, "sites": [["Li", "1a", 0, 0, 0], ["La", "2g", 0, 0.5, 0.2499], ["Ni", "1c", 0.5, 0.5, 0.5], ["Ni", "1d", 0, 0, 0.5], ["Ni", "2g", 0, 0.5, 0.8686], ["Si", "1b", 0.5, 0.5, 0], ["Si", "2g", 0, 0.5, 0.6212]], "relaxed_in": "r²SCAN", "starting_structure": "a calculated one from the Alexandria database"}, "ground_state": {"method": "r²SCAN", "program": "dft", "energy_above_hull_meV_per_atom": 18, "magnetic_order": "none"}, "notes_on_the_results": {"notes": ["The free electrons' plasma energy is 3.55 eV (4.0 across c and 2.5 along c). The plasmon is given for light polarised across c, where the crystal conducts best. That polarisation's ε₁ first rises through zero at 1.43 eV, but with an ε₂ of 17 that is too damped to count as a plasmon. The lowest zero that is sharp, or has little loss, is the plasmon at 14.65 eV.", "Up to 8 eV, the mean ε₂ of the transitions between bands has a local peak of 7.0 at 7.2 eV. For light polarised across c, the ε₂ of the transitions between bands is already over 1 at 0.3 eV, the lowest energy that is looked at, so no onset is given. A clear window, in which it stays under 1 just above the plasmon, is looked for only where the plasmon lies under 5 eV.", "At 633 nm, depending on the polarisation, it reflects 54% across c and 59% along c, a contrast of 5 points.", "The absorption of a small sphere of it in water has no strong, clear peak between 0.5 and 5 eV, but rises to 47 μm² per μm³ by 5 eV. The sphere's plasmon needs ε₁ near −3.5 and a small ε₂.", "From 2.57 eV to 3.53 eV, ε₁ is negative for one polarisation and positive for another, and that is the widest of several such stretches. But to count as hyperbolic it has to be larger in size than ε₂ in both, and no such range is 0.05 eV wide. Within that stretch it comes nearest at 2.76 eV, where ε is −1.2 + 12i across c and 1.3 + 8.9i along c."]}, "run_times": {"this_property": ["r²SCAN single point with independent-particle optics (10 atoms, 384 k-points, 192-point k-mesh for the optics, 151 bands, k·p interpolation between the k-points): 2.3 min on 4 vCPUs (Intel Xeon)."]}}